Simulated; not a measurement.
{"formula": "Cs2Bi2ZnS5", "space_group": "Pnma", "property": "orbital make-up of the electronic states", "method": {"name": "r²SCAN+rVV10, with Löwdin's projections of the states", "program": "our DFT code", "known_error": "In our tests on 61 crystals, our DFT code and VASP agreed within 0.05 eV on a centre and 1 point on a share nine times in ten, but another choice of orbitals often changes a share by 10 to 60% of itself, and typically moves a centre by 0.1 eV, or by 0.3 for an early metal's d and 0.7 for a metal's p."}, "notes": ["Our DFT code projects the states on free atoms' orbitals, made orthogonal by Löwdin's method, and our own script averages over energy, so counts and shares are approximate.", "A shell's centre is the mean energy of the middle 80% of its filled states, over all its element's atoms, and its marks are the means around their 10% and 90% points. Its count includes its share of the bonds, so a formally empty shell has one too.", "In our tests against measurement (in arXiv:1505.05245 and arXiv:2007.11150), r²SCAN put the d states of Zn and Cd 1.6 to 3.2 eV too high.", "Energies are from the valence-band top, and states are counted down to −17 eV. A shell may have gaps between its marks, so its centre is a mean and needn't be a level. Weight in a distant band can pull a mark far out, and the centre too.", "The shares of the highest filled and the lowest empty state are means over any states that are degenerate with them. Those within 0.3 eV can differ, since a flatter band nearby can outweigh that state.", "The rest of the states lies in shells that aren't named, such as most elements' outer s, or in no orbital, as between the atoms. Most metals' empty p shells aren't projected on, so their neighbours' counts and shares take in part of that weight.", "The empty d shell of Cs isn't projected on, so the other atoms' shares take in part of that weight.", "These states are calculated without spin–orbit coupling, which would split Bi 6p and Cs 5p.", "The remaining notes are on the crystal's structure and ground state.", "Without spin–orbit coupling, the gap in r²SCAN+rVV10 of a compound of Pb, Bi or Po can be far wider than the real one, as it is in PbTe and Bi₂Te₃.", "With spin–orbit coupling a gap in r²SCAN+rVV10 is usually too narrow, so it needn't be nearer the real one than the gap without."], "caution": "The crystal's structure or ground state is in some doubt; see the notes after the results.", "values": {"filled_shells": {"Cs 5p": {"electrons_per_atom": 6.0, "centre_eV": -7.95, "lower_mark_eV": -8.4, "upper_mark_eV": -7.5}, "Bi 6s": {"electrons_per_atom": 2.0, "centre_eV": -9.64, "lower_mark_eV": -13.3, "upper_mark_eV": -2.4}, "Bi 6p": {"electrons_per_atom": 2.2, "centre_eV": null, "lower_mark_eV": null, "upper_mark_eV": -2.0}, "Zn 3d": {"electrons_per_atom": 10.0, "centre_eV": -6.05, "lower_mark_eV": -6.2, "upper_mark_eV": -5.6}, "S 3p": {"electrons_per_atom": 4.9, "centre_eV": -1.87, "lower_mark_eV": -4.5, "upper_mark_eV": -0.5}}, "shares_within_0.3_eV_of_the_valence_band_top_percent": {"S 3p": 82, "Bi 6s": 13, "Zn 3d": 1, "Bi 6p": 1, "the rest": 3}, "shares_within_0.3_eV_of_the_conduction_band_bottom_percent": {"Bi 6p": 61, "S 3p": 15, "Bi 6s": 1, "the rest": 23}, "shares_of_the_highest_filled_state_percent": {"S 3p": 83, "Bi 6s": 13, "Bi 6p": 1, "Zn 3d": 1, "the rest": 2}, "shares_of_the_lowest_empty_state_percent": {"Bi 6p": 61, "S 3p": 12, "Bi 6s": 1, "the rest": 25}}, "structure": {"cell": {"a": 15.819, "b": 4.09, "c": 18.151}, "sites": [["Cs", "4c", 0.0059, 0.25, 0.122], ["Cs", "4c", 0.4601, 0.25, 0.8807], ["Bi", "4c", 0.2512, 0.25, 0.5171], ["Bi", "4c", 0.2921, 0.25, 0.1987], ["Zn", "4c", 0.2045, 0.25, 0.8562], ["S", "4c", 0.107, 0.25, 0.7576], ["S", "4c", 0.1401, 0.25, 0.9719], ["S", "4c", 0.2155, 0.25, 0.3451], ["S", "4c", 0.3194, 0.25, 0.6496], ["S", "4c", 0.3672, 0.25, 0.0619]], "relaxed_in": "r²SCAN+rVV10", "starting_structure": "a calculated one from the Materials Project"}, "ground_state": {"method": "r²SCAN+rVV10", "program": "our DFT code", "energy_above_hull_meV_per_atom": 0, "magnetic_order": "none"}, "notes_on_the_results": {"notes": ["Part of Bi 6p lies far down, among the s bands, which pull its lower mark down to −12.0 eV, and can pull its centre too, which comes out at −4.09 eV, so neither is given as a value.", "The highest energy at which Cs 5p holds most of the states is −7.37 eV, and the next band begins 1.10 eV above that.", "The remaining notes are on the crystal's structure and ground state.", "The ground state's band edges weren't searched for again with spin–orbit coupling, so its gap with that may be too wide."]}, "run_times": {"this_property": ["Our DFT code, r²SCAN+rVV10 single point with density of states (40 atoms, 54 k-points, 168-point k-mesh for the density of states): 2.9 min on 16 vCPUs (AMD EPYC)."]}}